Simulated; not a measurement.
{"formula": "NdMg5Ni", "space_group": "Cmcm", "property": "Bader charges", "method": {"name": "r²SCAN, with Bader's analysis of the density", "program": "our DFT code", "known_error": "In our tests on ten compounds of lanthanides with 4f in the core, our DFT code's charge on the lanthanide was 0.03 to 0.08 e higher than VASP's, and no other element's differed by more."}, "notes": ["Sites are numbered by element in the order of the structure's list, and are given only where an element's atoms differ by 0.05 e or more.", "A Bader charge is not an oxidation state: in a salt it's usually smaller, and in an alloy it also counts how the atoms share the space.", "Our own script averages the atoms' charges, and gives any maximum of the density on a bond between two like atoms of a non-metal or metalloid to those atoms.", "Electrons between the atoms, as in an electride, count as an atom's unless the density has a maximum there.", "The remaining notes are on the crystal's structure and ground state.", "Nd is calculated as trivalent, with its 4f electrons held in the core, so their moment and levels are left out. Its PAW file is pslibrary's, regenerated with an added f projector that was set by agreement with VASP."], "values": {"mean_charges_e": {"Nd": 1.03, "Mg": 0.5, "Ni": -3.52}, "charges_of_unlike_sites_e": {"Mg1": 0.07, "Mg2": 0.26, "Mg3": 0.96}, "mean_basin_volumes_Å3": {"Nd": 24.9, "Mg": 17.1, "Ni": 42.5}}, "structure": {"cell": {"a": 4.529, "b": 9.937, "c": 13.605}, "sites": [["Nd", "4c", 0, 0.1106, 0.25], ["Mg", "4a", 0, 0, 0], ["Mg", "8f", 0, 0.2905, 0.5762], ["Mg", "8f", 0, 0.4043, 0.1407], ["Ni", "4c", 0, 0.83, 0.25]], "relaxed_in": "r²SCAN", "starting_structure": "a measured one from the Crystallography Open Database"}, "ground_state": {"method": "r²SCAN", "program": "our DFT code", "energy_above_hull_meV_per_atom": 7, "magnetic_order_without_4f_moments": "none"}, "run_times": {"this_property": ["Our DFT code, r²SCAN single point with Bader charges (14 atoms, 288 k-points): 21 s on 16 vCPUs (AMD EPYC)."]}}